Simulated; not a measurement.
{"material": "Cu₃Au(111) on Mo₂N(101) (anti-anatase structure)", "family": "metal films on conducting carbides and nitrides", "design": {"metal": "Cu3Au(111)", "substrate": "Mo2N(101)"}, "interface": "Cu₃Au(111) on Mo₂N(101) (anti-anatase structure)", "metal_structure": "L1₂", "model": "A clean film on a clean face, at 0 K. It is strained to a common cell with at least six of its atoms to a layer, and never to a smaller one or a multiple of that, even where the two lattices match, so it usually meets the face at many different sites. The work of adhesion is the work to part them, or twice the metal's surface energy if that is less. The contact angle follows from it by the Young–Dupré equation.", "method": "r²SCAN+rVV10 with PAW at 450 eV, in the DFT code. The learned potential PET-MAD searched for the face's reconstruction and the film's placing, and DFT relaxed the lowest that it found, with the ceramic's lower half held and the film's outer layers rigid. There is no dipole correction. Each material's crystal and surface energy, and an insulator's band edges, were calculated once beforehand, and aren't among this design's timed runs.", "check_against_measurements": {"summary": "The work of adhesion was compared with published wetting, mostly read at second hand (Samsonov 1980, Xiao 1996, Nicholas 1998, Frage 2002, and others). Nearly all is of liquid drops, whose works were divided by 0.78, the median ratio of the liquids' measured tensions to the calculated surface energies. Only six pairs on these crystals were scored, too few for a verdict. Changes between Ag, Cu, Co and Ni on TiN were 0.89 J/m² off, against 1.68 for predicting none. The one change of substrate was 2.7 J/m² off, against a single doubtful angle for Co on ZrN, so the least change is supported only for a change of metal. On TiN and TiC, Ag, Cu, Co and Sn came out 0.5 to 1.2 J/m² too high. Pairs that reacted in the laboratory or were disputed were left out, though some are allowed here, such as Co on TiC. The angle was not scored, and the height is unchecked. Those six are all on the rock salt structure. Two that were found later, Cu on Mo₂C and Ag on Ti₂SnC, were missed by 0.1 and 0.2 J/m². The second was calculated to wet fully, so its value is just twice silver's surface energy. The other structures are unchecked, as are films of Sb, Bi and compounds.", "properties": {"work of adhesion": {"bar": "missed, with an error in a change of 1.30 J/m² where at most 0.45 was allowed, on 4 independent changes where 8 were needed", "least_change_taken_as_resolved": "1.5 J/m²"}}}, "warnings": ["The film is perfectly ordered, and none of its elements is let gather at a face. Its contact angle is only formal."], "caution": "Some of these results are doubtful; see the notes after them.", "work_of_adhesion_J_per_m2": 2.78, "work_to_part_J_per_m2": 2.78, "work_to_part_before_sides_relax_J_per_m2": 3.59, "work_to_part_by_PET_MAD_J_per_m2": 2.18, "given_back_as_sides_relax_J_per_m2": {"film": 0.65, "ceramic": 0.16}, "contact_angle_degrees": 45, "metal_surface_energy_J_per_m2": 1.63, "ceramic_surface_energy_mean_of_both_faces_J_per_m2": 2.63, "first_layer_above_highest_ceramic_atom_angstrom": 1.72, "first_layer_to_nearest_ceramic_atom": {"Au–Mo": {"least_angstrom": 2.59, "mean_angstrom": 2.69, "film_atoms": 4, "film_atoms_near_the_least": 4, "near_means_within_angstrom": 0.35}, "Au–N": {"least_angstrom": 3.12, "mean_angstrom": 3.18, "film_atoms": 4, "film_atoms_near_the_least": 4, "near_means_within_angstrom": 0.35}, "Cu–Mo": {"least_angstrom": 2.56, "mean_angstrom": 2.71, "film_atoms": 12, "film_atoms_near_the_least": 11, "near_means_within_angstrom": 0.35}, "Cu–N": {"least_angstrom": 1.98, "mean_angstrom": 2.42, "film_atoms": 12, "film_atoms_near_the_least": 8, "near_means_within_angstrom": 0.35}}, "in_the_top_angstrom_of_a_cell_of_the_bare_face": "1 N and 1 Mo", "area_angstrom2": 95.3, "film_principal_strains": [0.0594, -0.0598], "angle_as_laid_between_film_shortest_in_plane_bond_and_face_shortest_repeat_degrees": 0.0, "k_mesh": [5, 2, 1], "crystals": ["Mo₂N is indexed in I41/amd, with a = 4.248 Å, c = 7.903 Å, as DFT relaxed it. It started from the Crystallography Open Database's entry 1541975, which PET-MAD relaxed first.", "Cu₃Au is indexed in Pm-3m, with a = 3.716 Å, as DFT relaxed it. It started from the Crystallography Open Database's entry 9013496, which PET-MAD relaxed first."], "structure_relaxed_by_PET_MAD": {"cell_angstrom": [[-3.146, 3.839, 0.0], [-15.38, -11.518, 0.0], [0.0, 0.0, 29.672]], "elements": ["Mo", "Mo", "Mo", "Mo", "Mo", "N", "N", "N", "N", "N", "N", "N", "N", "N", "N", "Mo", "Mo", "Mo", "Mo", "Mo", "Mo", "Mo", "Mo", "Mo", "Mo", "Mo", "Mo", "Mo", "Mo", "Mo", "Mo", "Mo", "Mo", "Mo", "Mo", "N", "N", "N", "N", "N", "N", "N", "N", "N", "N", "Mo", "Mo", "Mo", "Mo", "Mo", "Mo", "Mo", "Mo", "Mo", "Mo", "Mo", "Mo", "Mo", "Mo", "Mo", "Mo", "Mo", "Mo", "Mo", "Mo", "N", "N", "N", "N", "N", "N", "N", "N", "N", "N", "Mo", "Mo", "Mo", "Mo", "Mo", "Mo", "Mo", "Mo", "Mo", "Mo", "Mo", "Mo", "Mo", "Mo", "Mo", "Cu", "Cu", "Cu", "Cu", "Cu", "Cu", "Cu", "Cu", "Cu", "Cu", "Cu", "Cu", "Au", "Au", "Au", "Au", "Cu", "Cu", "Cu", "Cu", "Cu", "Cu", "Cu", "Cu", "Cu", "Cu", "Cu", "Cu", "Au", "Au", "Au", "Au", "Cu", "Cu", "Cu", "Cu", "Cu", "Cu", "Cu", "Cu", "Cu", "Cu", "Cu", "Cu", "Au", "Au", "Au", "Au", "Cu", "Cu", "Cu", "Cu", "Cu", "Cu", "Cu", "Cu", "Cu", "Cu", "Cu", "Cu", "Au", "Au", "Au", "Au"], "positions_angstrom": [[-13.96, -7.499, 5.693], [-7.178, -3.659, 5.693], [-12.142, -3.659, 5.693], [-0.397, 0.18, 5.693], [-5.361, 0.18, 5.693], [-13.05, -5.582, 5.5], [-6.268, -1.743, 5.5], [-8.086, -5.582, 5.5], [-14.867, -9.421, 5.5], [-4.451, 2.096, 5.5], [-15.643, -6.705, 6.407], [-8.862, -2.866, 6.407], [-10.679, -6.705, 6.407], [-2.081, 0.973, 6.407], [-3.898, -2.866, 6.407], [-14.69, -4.809, 6.519], [-7.908, -0.969, 6.519], [-9.726, -4.809, 6.519], [-16.507, -8.648, 6.519], [-2.945, -0.969, 6.519], [-14.085, -9.79, 7.386], [-10.45, -2.111, 7.386], [-12.267, -5.95, 7.386], [-3.668, 1.728, 7.386], [-5.486, -2.111, 7.386], [-14.576, -7.211, 8.244], [-7.795, -3.372, 8.244], [-12.759, -3.372, 8.244], [-1.014, 0.467, 8.244], [-5.978, 0.467, 8.244], [-12.053, -8.403, 9.161], [-8.418, -0.724, 9.161], [-10.236, -4.564, 9.161], [-17.017, -8.403, 9.161], [-3.454, -0.724, 9.161], [-16.221, -6.432, 9.241], [-9.44, -2.593, 9.241], [-11.258, -6.432, 9.241], [-2.659, 1.246, 9.241], [-4.477, -2.593, 9.241], [-13.738, -7.596, 10.17], [-6.956, -3.756, 10.17], [-11.92, -3.756, 10.17], [-0.175, 0.083, 10.17], [-5.139, 0.083, 10.17], [-12.916, -5.634, 10.222], [-6.135, -1.795, 10.222], [-7.953, -5.634, 10.222], [-14.734, -9.474, 10.222], [-4.318, 2.044, 10.222], [-15.432, -6.787, 11.163], [-8.648, -2.956, 11.166], [-10.474, -6.823, 11.176], [-1.876, 0.875, 11.19], [-6.825, 0.903, 11.193], [-12.721, -8.088, 12.018], [-5.888, -4.26, 11.975], [-10.867, -4.289, 12.026], [-17.645, -8.098, 12.036], [-4.13, -0.405, 12.055], [-13.553, -5.334, 12.902], [-6.76, -1.494, 12.966], [-8.462, -5.438, 12.857], [-15.3, -9.184, 12.902], [-4.922, 2.356, 12.936], [-14.401, -7.28, 12.942], [-7.581, -3.489, 12.87], [-12.561, -3.501, 12.917], [-0.812, 0.376, 12.93], [-5.82, 0.386, 12.998], [-13.131, -9.313, 15.754], [-9.417, -1.756, 15.65], [-10.428, -5.115, 15.598], [-1.864, 2.547, 15.58], [-4.187, -1.487, 15.752], [-16.026, -6.491, 13.951], [-9.236, -2.847, 13.904], [-10.936, -6.438, 13.963], [-2.365, 1.232, 13.982], [-4.25, -2.667, 14.044], [-13.452, -7.575, 14.719], [-6.634, -3.888, 14.612], [-11.79, -4.037, 14.776], [-18.467, -7.754, 14.77], [-4.854, 0.083, 14.776], [-14.272, -5.116, 15.451], [-7.433, -1.54, 15.48], [-8.498, -5.438, 15.477], [-15.328, -9.199, 15.577], [-2.267, -1.276, 15.501], [-6.957, 3.123, 17.714], [-16.936, -6.878, 17.308], [-14.931, -2.464, 16.548], [-9.175, -1.625, 17.663], [-8.309, 0.912, 16.744], [-18.484, -10.029, 16.616], [-15.488, -4.665, 17.765], [-10.334, -4.121, 17.368], [-5.246, 1.322, 17.805], [-18.914, -5.131, 18.118], [-13.023, -4.346, 17.652], [-10.707, 0.356, 17.541], [-6.532, -0.886, 17.862], [-19.496, -7.652, 17.621], [-14.202, -6.871, 17.643], [-11.786, -2.127, 18.023], [-6.475, 0.594, 19.936], [-19.522, -6.435, 20.028], [-14.146, -5.203, 19.836], [-11.889, -0.35, 19.826], [-7.648, -1.87, 19.909], [-5.335, 2.88, 19.802], [-15.218, -7.512, 19.985], [-13.126, -2.856, 19.978], [-8.061, 2.521, 19.911], [-17.758, -8.167, 19.627], [-15.74, -3.264, 19.854], [-10.253, -2.271, 19.974], [-9.127, 0.13, 19.706], [-3.643, 1.052, 19.802], [-16.887, -5.681, 19.77], [-11.427, -4.693, 19.765], [-9.276, 1.591, 22.027], [-19.238, -8.967, 22.027], [-16.966, -4.168, 22.027], [-11.548, -3.208, 22.027], [-4.994, 0.152, 22.027], [-18.102, -6.567, 22.027], [-12.684, -5.607, 22.027], [-10.412, -0.808, 22.027], [-7.703, -0.328, 22.027], [-20.811, -7.047, 22.027], [-15.393, -6.087, 22.027], [-13.121, -1.288, 22.027], [-6.567, 2.071, 22.027], [-16.529, -8.487, 22.027], [-14.257, -3.688, 22.027], [-8.839, -2.728, 22.027], [-6.712, 3.511, 24.172], [-16.674, -7.047, 24.172], [-14.402, -2.248, 24.172], [-8.984, -1.288, 24.172], [-7.848, 1.112, 24.172], [-17.81, -9.446, 24.172], [-15.538, -4.647, 24.172], [-10.12, -3.688, 24.172], [-5.14, 1.591, 24.172], [-18.247, -5.127, 24.172], [-12.829, -4.168, 24.172], [-10.558, 0.632, 24.172], [-6.275, -0.808, 24.172], [-19.383, -7.527, 24.172], [-13.965, -6.567, 24.172], [-11.694, -1.768, 24.172]]}, "structure_relaxed_by_DFT": {"cell_angstrom": [[-3.146, 3.839, 0.0], [-15.38, -11.518, 0.0], [0.0, 0.0, 29.672]], "elements": ["Mo", "Mo", "Mo", "Mo", "Mo", "N", "N", "N", "N", "N", "N", "N", "N", "N", "N", "Mo", "Mo", "Mo", "Mo", "Mo", "Mo", "Mo", "Mo", "Mo", "Mo", "Mo", "Mo", "Mo", "Mo", "Mo", "Mo", "Mo", "Mo", "Mo", "Mo", "N", "N", "N", "N", "N", "N", "N", "N", "N", "N", "Mo", "Mo", "Mo", "Mo", "Mo", "Mo", "Mo", "Mo", "Mo", "Mo", "Mo", "Mo", "Mo", "Mo", "Mo", "Mo", "Mo", "Mo", "Mo", "Mo", "N", "N", "N", "N", "N", "N", "N", "N", "N", "N", "Mo", "Mo", "Mo", "Mo", "Mo", "Mo", "Mo", "Mo", "Mo", "Mo", "Mo", "Mo", "Mo", "Mo", "Mo", "Cu", "Cu", "Cu", "Cu", "Cu", "Cu", "Cu", "Cu", "Cu", "Cu", "Cu", "Cu", "Au", "Au", "Au", "Au", "Cu", "Cu", "Cu", "Cu", "Cu", "Cu", "Cu", "Cu", "Cu", "Cu", "Cu", "Cu", "Au", "Au", "Au", "Au", "Cu", "Cu", "Cu", "Cu", "Cu", "Cu", "Cu", "Cu", "Cu", "Cu", "Cu", "Cu", "Au", "Au", "Au", "Au", "Cu", "Cu", "Cu", "Cu", "Cu", "Cu", "Cu", "Cu", "Cu", "Cu", "Cu", "Cu", "Au", "Au", "Au", "Au"], "positions_angstrom": [[-13.96, -7.499, 5.693], [-7.178, -3.659, 5.693], [-12.142, -3.659, 5.693], [-0.397, 0.18, 5.693], [-5.361, 0.18, 5.693], [-13.05, -5.582, 5.5], [-6.268, -1.743, 5.5], [-8.086, -5.582, 5.5], [-14.867, -9.421, 5.5], [-4.451, 2.096, 5.5], [-15.643, -6.705, 6.407], [-8.862, -2.866, 6.407], [-10.679, -6.705, 6.407], [-2.081, 0.973, 6.407], [-3.898, -2.866, 6.407], [-14.69, -4.809, 6.519], [-7.908, -0.969, 6.519], [-9.726, -4.809, 6.519], [-16.507, -8.648, 6.519], [-2.945, -0.969, 6.519], [-14.085, -9.79, 7.386], [-10.45, -2.111, 7.386], [-12.267, -5.95, 7.386], [-3.668, 1.728, 7.386], [-5.486, -2.111, 7.386], [-14.576, -7.211, 8.244], [-7.795, -3.372, 8.244], [-12.759, -3.372, 8.244], [-1.014, 0.467, 8.244], [-5.978, 0.467, 8.244], [-12.053, -8.403, 9.161], [-8.418, -0.724, 9.161], [-10.236, -4.564, 9.161], [-17.017, -8.403, 9.161], [-3.454, -0.724, 9.161], [-16.221, -6.432, 9.241], [-9.44, -2.593, 9.241], [-11.258, -6.432, 9.241], [-2.659, 1.246, 9.241], [-4.477, -2.593, 9.241], [-13.738, -7.596, 10.17], [-6.956, -3.756, 10.17], [-11.92, -3.756, 10.17], [-0.175, 0.083, 10.17], [-5.139, 0.083, 10.17], [-12.916, -5.634, 10.222], [-6.135, -1.795, 10.222], [-7.953, -5.634, 10.222], [-14.734, -9.474, 10.222], [-4.318, 2.044, 10.222], [-15.415, -6.783, 11.145], [-8.627, -2.949, 11.139], [-10.459, -6.816, 11.157], [-1.857, 0.882, 11.168], [-6.812, 0.908, 11.172], [-12.706, -8.102, 12.003], [-5.896, -4.281, 11.977], [-10.861, -4.274, 12.017], [-17.65, -8.09, 12.024], [-4.122, -0.369, 12.024], [-13.576, -5.331, 12.886], [-6.778, -1.494, 12.938], [-8.536, -5.385, 12.804], [-15.322, -9.178, 12.856], [-4.972, 2.387, 12.899], [-14.397, -7.296, 12.93], [-7.594, -3.497, 12.883], [-12.565, -3.501, 12.912], [-0.834, 0.378, 12.922], [-5.835, 0.376, 12.982], [-13.116, -9.352, 15.714], [-9.435, -1.768, 15.621], [-10.381, -5.032, 15.566], [-1.794, 2.646, 15.573], [-4.207, -1.501, 15.733], [-16.045, -6.556, 13.902], [-9.263, -2.842, 13.864], [-10.962, -6.454, 13.933], [-2.366, 1.266, 13.968], [-4.261, -2.703, 14.033], [-13.402, -7.598, 14.692], [-6.639, -3.862, 14.638], [-11.86, -4.067, 14.792], [-18.561, -7.797, 14.785], [-4.792, 0.067, 14.722], [-14.246, -5.188, 15.457], [-7.458, -1.525, 15.458], [-8.488, -5.461, 15.438], [-15.292, -9.237, 15.551], [-2.262, -1.348, 15.496], [-6.963, 3.139, 17.63], [-16.928, -6.848, 17.28], [-14.88, -2.506, 16.512], [-9.168, -1.661, 17.612], [-8.262, 0.907, 16.776], [-18.428, -10.019, 16.591], [-15.452, -4.682, 17.735], [-10.287, -4.154, 17.367], [-5.252, 1.314, 17.76], [-18.932, -5.145, 18.055], [-13.009, -4.375, 17.593], [-10.701, 0.317, 17.417], [-6.518, -0.913, 17.824], [-19.507, -7.655, 17.579], [-14.205, -6.926, 17.585], [-11.766, -2.169, 17.969], [-6.45, 0.579, 19.878], [-19.516, -6.434, 19.958], [-14.14, -5.22, 19.785], [-11.864, -0.356, 19.75], [-7.639, -1.853, 19.862], [-5.309, 2.878, 19.756], [-15.23, -7.509, 19.901], [-13.134, -2.86, 19.895], [-8.025, 2.52, 19.836], [-17.752, -8.158, 19.568], [-15.726, -3.255, 19.78], [-10.227, -2.267, 19.902], [-9.113, 0.152, 19.588], [-3.613, 1.052, 19.71], [-16.891, -5.665, 19.718], [-11.42, -4.687, 19.704], [-9.266, 1.594, 21.942], [-19.228, -8.964, 21.942], [-16.956, -4.164, 21.942], [-11.538, -3.205, 21.942], [-4.984, 0.155, 21.942], [-18.092, -6.564, 21.942], [-12.674, -5.604, 21.942], [-10.402, -0.805, 21.942], [-7.693, -0.325, 21.942], [-20.801, -7.044, 21.942], [-15.383, -6.084, 21.942], [-13.111, -1.285, 21.942], [-6.557, 2.074, 21.942], [-16.519, -8.484, 21.942], [-14.247, -3.684, 21.942], [-8.829, -2.725, 21.942], [-6.702, 3.514, 24.088], [-16.664, -7.044, 24.088], [-14.392, -2.245, 24.088], [-8.974, -1.285, 24.088], [-7.838, 1.115, 24.088], [-17.8, -9.443, 24.088], [-15.528, -4.644, 24.088], [-10.11, -3.684, 24.088], [-5.129, 1.594, 24.088], [-18.237, -5.124, 24.088], [-12.819, -4.164, 24.088], [-10.547, 0.635, 24.088], [-6.265, -0.805, 24.088], [-19.373, -7.524, 24.088], [-13.955, -6.564, 24.088], [-11.683, -1.765, 24.088]]}, "notes_on_the_results": {"warnings": ["The first layer has been pulled out of shape. For 1 of its 12 Cu, the nearest atom of the film's other layers is 3.46 Å away, against 2.59 Å as it was laid. Parting the film just behind that layer wasn't calculated."]}, "run_times": ["search of a film's placings with PET-MAD (154 atoms): 215 s on 16 vCPUs (AMD EPYC).", "r²SCAN+rVV10 relaxation of a slab, 5 runs (64 to 154 atoms): 166 to 1,663 s each on 16 vCPUs (AMD EPYC, Intel Xeon)."]}